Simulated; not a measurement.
{"formula": "CmPt2", "space_group": "Fd-3m", "property": "plasma frequency and Fermi velocity", "method": {"name": "r²SCAN", "program": "The DFT code and BoltzTraP2 26.3.1", "known_error": "In our tests on 28 metals, its plasma frequencies missed the measured ones by 13% in the median and were mostly too high, most of all in the magnets Fe and FeSn, at 1.7 and 2.6 times the measured."}, "notes": ["BoltzTraP2 interpolated the bands from 663 irreducible k-points. The sums over the Fermi surface are at 300 K, without spin–orbit coupling, averaged over magnetic domains. The plasma frequency is Drude's, unscreened. All electrons are taken to have one mean free path λ, which isn't calculated. Correlations that make electrons heavier are left out.", "In reality an actinide's 5f bands are much changed by spin–orbit coupling and by correlation, which are left out, so these figures are only a rough guide wherever those bands reach the Fermi level.", "These are the figures of the magnetic order that is given, and can change much with that order.", "The remaining notes are on the crystal's structure and ground state.", "Nearly all the compounds of Cm from which the hull is built are copies of like elements' compounds, so a missing competing phase is likelier than usual.", "r²SCAN can choose the wrong magnetic order in a metal."], "values": {"plasma_frequency_eV": 3.04, "rms_fermi_velocity_1e5_m_per_s": 4.3, "resistivity_times_mean_free_path_1e-16_ohm_m2": 24.2}, "structure": {"origin_choice": 2, "cell": {"a": 7.706}, "sites": [["Cm", "8a", 0.125, 0.125, 0.125], ["Pt", "16d", 0.5, 0.5, 0.5]], "relaxed_in": "r²SCAN", "starting_structure": "a measured one from the Crystallography Open Database"}, "ground_state": {"method": "r²SCAN", "program": "dft", "energy_above_hull_meV_per_atom": 0, "magnetic_order": "antiferromagnetic"}, "notes_on_the_results": {"notes": ["On their own k-mesh, these sums have 0.36 states per eV and atom at the Fermi level."]}, "run_times": {"this_property": ["r²SCAN single point with band energies, 8 runs (12 atoms, 512 k-points, spin-polarised): from 33 s (bands at 48 k-points) to 87 s (bands at 320 k-points) on 16 vCPUs (AMD EPYC), summing to 9.3 min.", "BoltzTraP2, band interpolation and Boltzmann transport, 4 runs (12 atoms, 18 bands): from 5 s (48 irreducible k-points) to 9 s (663 irreducible k-points) on 4 vCPUs (AMD EPYC), summing to 26 s.", "Together these used 2.5 vCPU-hours."]}}